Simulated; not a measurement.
{"formula": "MgHgS2", "space_group": "R3m", "property": "second-order optical susceptibility", "method": {"name": "r²SCAN perturbation theory to third order, for the electrons at low frequency with the ions held", "program": "The DFT code, with our own scripts for the figures over directions", "known_error": "In our tests on CdTe, ZnGeP₂, GaAs and ZnO, whose gaps in r²SCAN are under 1.5 eV, the largest entries were 1.2, 1.2, 1.35 and 3.2 times those measured with infrared light (ZnO's by Zu et al., arXiv:2304.14532), and a smaller entry was far rougher."}, "notes": ["The response has local fields but no excitons, and keeps r²SCAN's own gap, which is about 1.1 eV on its k-mesh, though a mesh can miss the band edges.", "d is half of χ⁽²⁾, in Voigt's notation with x along a and z along c. Symmetry, and Kleinman's at low frequency, gives the entries that aren't listed, and all change sign in the inverted crystal.", "A powder's d is Kurtz and Perry's root mean square over orientations, which ignores phase matching. The largest d is a size, without its sign.", "Miller's ratio is the powder's d over the cube of the mean linear susceptibility.", "The tests that give the known error had no compound of Hg.", "The values leave out spin–orbit coupling."], "caution": "The crystal's structure or ground state is in some doubt; see the notes after the results.", "values": {"powder_d_pm_per_V": 21.9, "largest_d_with_pump_and_harmonic_polarised_alike_pm_per_V": 29.6, "light_polarised_for_that_d": "at θ = 84° from z and φ = −30° from x", "d_pm_per_V": {"d22": 29.0, "d33": -21.5, "d31": 3.48}, "refractive_indices_for_light_polarised": {"across c": 2.448, "along c": 2.34}, "miller_ratio_pm_per_V": 0.195}, "structure": {"cell": {"a": 4.107, "c": 19.958}, "sites": [["Mg", "3a", 0, 0, 0], ["Hg", "3a", 0, 0, 0.4967], ["S", "3a", 0, 0, 0.3685], ["S", "3a", 0, 0, 0.8772]], "relaxed_in": "r²SCAN", "starting_structure": "a calculated one from the Alexandria database"}, "ground_state": {"method": "r²SCAN", "program": "dft", "energy_above_hull_meV_per_atom": 40, "magnetic_order": "none"}, "notes_on_the_results": {"notes": ["The remaining notes are on the crystal's structure and ground state.", "Another structure of this formula, one from Alexandria in space group Pna2_1, lies 5 meV per atom below the crystal.", "Without spin–orbit coupling, a narrow gap in r²SCAN of a compound of Sb, Te, Hg or Tl can be too wide as well as too narrow."]}, "run_times": {"this_property": ["r²SCAN DFPT Raman tensors and χ⁽²⁾ with their ground state (4 atoms, 6×6×6 k-mesh, 12×12×12 k-mesh for the density and further k-points of its own for the field's response): 3.4 min on 16 vCPUs (AMD EPYC)."]}}